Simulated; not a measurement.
{"formula": "PbTeO3", "space_group": "C2/c", "property": "electric field gradients and quadrupole couplings", "method": {"name": "r²SCAN", "program": "dft", "known_error": "In our tests on 74 crystals, 83 quadrupole couplings of various elements lay typically 10% from the measured ones, and within 25% four times in five, though small ones can be far off."}, "notes": ["The gradients are for atoms at rest. Vzz is the tensor's principal value of largest size. A coupling is the size of eQVzz/h, for the isotope's tabulated quadrupole moment Q (Stone, IAEA, INDC(NDS)-0833, 2021). A site's number counts its element's sites in the structure's order.", "Spin–orbit coupling is left out, which can move the gradients at and beside Pb and Te. In our tests it moved some heavy elements' by next to nothing, and Bi's in Bi₂Se₃ by over half.", "We haven't compared a gradient at Pb1, Pb2 and Pb3 with measurement, so the known error doesn't cover it.", "The remaining notes are on the crystal's structure and ground state.", "A real form can lie above another if it is made at high pressure or temperature. DFT can also misrank two forms, as r²SCAN puts rutile above anatase, and hcp Co above bcc.", "The gap in r²SCAN is typically 20 to 30% too narrow, by our tests.", "With spin–orbit coupling a gap in r²SCAN is usually too narrow, so it needn't be nearer the real one than the gap without."], "caution": "The crystal's structure or ground state is in some doubt; see the notes after the results.", "structure": {"cell": {"a": 26.738, "b": 4.693, "c": 18.215, "beta": 107.29}, "sites": [["Pb", "8f", 0.0661, 0.2233, 0.0468], ["Pb", "8f", 0.1599, 0.2634, 0.9123], ["Pb", "8f", 0.1835, 0.1841, 0.2378], ["Te", "8f", 0.0487, 0.2245, 0.3697], ["Te", "8f", 0.0686, 0.2612, 0.706], ["Te", "8f", 0.2068, 0.3254, 0.5959], ["O", "8f", 0.0222, 0.1718, 0.4539], ["O", "8f", 0.0587, 0.3806, 0.8739], ["O", "8f", 0.0649, 0.347, 0.1872], ["O", "8f", 0.0952, 0.1691, 0.6244], ["O", "8f", 0.1187, 0.145, 0.4248], ["O", "8f", 0.1347, 0.2403, 0.7814], ["O", "8f", 0.1805, 0.3093, 0.1022], ["O", "8f", 0.2212, 0.2285, 0.7013], ["O", "8f", 0.223, 0.087, 0.3931]], "relaxed_in": "r²SCAN", "starting_structure": "a measured one from the Crystallography Open Database"}, "values": {"sites": {"Pb1": {"Vzz_1e21_V_per_m2": -23.4, "asymmetry": 0.59}, "Pb2": {"Vzz_1e21_V_per_m2": -30.2, "asymmetry": 0.41}, "Pb3": {"Vzz_1e21_V_per_m2": -12.9, "asymmetry": 0.53}, "Te1": {"Vzz_1e21_V_per_m2": -45.3, "asymmetry": 0.1}, "Te2": {"Vzz_1e21_V_per_m2": -45.1, "asymmetry": 0.11}, "Te3": {"Vzz_1e21_V_per_m2": -45.3, "asymmetry": 0.22}, "O1": {"Vzz_1e21_V_per_m2": 10.1, "asymmetry": 0.38, "Vzz_axis": "towards a neighbouring Te", "isotope": "17O", "quadrupole_coupling_size_MHz": 6.24, "highest_NQR_line_MHz": 1.82}, "O2": {"Vzz_1e21_V_per_m2": 9.96, "asymmetry": 0.22, "Vzz_axis": "towards a neighbouring Te", "isotope": "17O", "quadrupole_coupling_size_MHz": 6.16, "highest_NQR_line_MHz": 1.83}, "O3": {"Vzz_1e21_V_per_m2": 9.65, "asymmetry": 0.25, "Vzz_axis": "towards a neighbouring Te", "isotope": "17O", "quadrupole_coupling_size_MHz": 5.97, "highest_NQR_line_MHz": 1.77}, "O4": {"Vzz_1e21_V_per_m2": 10.4, "asymmetry": 0.22, "Vzz_axis": "towards a neighbouring Te", "isotope": "17O", "quadrupole_coupling_size_MHz": 6.44, "highest_NQR_line_MHz": 1.91}, "O5": {"Vzz_1e21_V_per_m2": 9.84, "asymmetry": 0.31, "Vzz_axis": "towards a neighbouring Te", "isotope": "17O", "quadrupole_coupling_size_MHz": 6.09, "highest_NQR_line_MHz": 1.79}, "O6": {"Vzz_1e21_V_per_m2": 10.4, "asymmetry": 0.25, "Vzz_axis": "towards a neighbouring Te", "isotope": "17O", "quadrupole_coupling_size_MHz": 6.45, "highest_NQR_line_MHz": 1.91}, "O7": {"Vzz_1e21_V_per_m2": 9.72, "asymmetry": 0.25, "Vzz_axis": "towards a neighbouring Te", "isotope": "17O", "quadrupole_coupling_size_MHz": 6.01, "highest_NQR_line_MHz": 1.78}, "O8": {"Vzz_1e21_V_per_m2": 9.68, "asymmetry": 0.45, "Vzz_axis": "towards a neighbouring Te", "isotope": "17O", "quadrupole_coupling_size_MHz": 5.99, "highest_NQR_line_MHz": 1.73}, "O9": {"Vzz_1e21_V_per_m2": 10.5, "asymmetry": 0.22, "Vzz_axis": "towards a neighbouring Te", "isotope": "17O", "quadrupole_coupling_size_MHz": 6.48, "highest_NQR_line_MHz": 1.92}}}, "ground_state": {"method": "r²SCAN", "program": "dft", "energy_above_hull_meV_per_atom": 9, "magnetic_order": "none"}, "notes_on_the_results": {"notes": ["By Löwdin's projections, O4's p orbital along the axis of Vzz holds 1.47 electrons, and the two across it 1.77 each on average; O6's p orbital along the axis of Vzz holds 1.47 electrons, and the two across it 1.77 each on average; O9's p orbital along the axis of Vzz holds 1.46 electrons, and the two across it 1.79 each on average. These counts move charge from anions to cations, so they compare only between sites with like neighbours, and to about 0.03 electron. In our tests such counts followed large changes of a gradient, but not always those of about 10%.", "The remaining notes are on the crystal's structure and ground state.", "The crystal lies 9 meV per atom above another structure of this formula, one from the Materials Project in space group P4_1.", "The ground state's band edges weren't searched for again with spin–orbit coupling, so its gap with that may be too wide."]}, "run_times": {"this_property": ["r²SCAN single point with electric field gradients (60 atoms, 40 k-points): 75 s on 16 vCPUs (Intel Xeon).", "r²SCAN single point (60 atoms, 40 k-points): 1.8 min on 16 vCPUs (Intel Xeon).", "Together these used 49 vCPU-minutes."]}}